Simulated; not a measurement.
{"formula": "Tl3Ac3US8", "space_group": "R-3m", "property": "band gap", "method": {"name": "HSE06, without phonons or spin–orbit coupling", "program": "dft", "known_error": "We have no test on such magnets, and in our tests on four magnetic dioxides of actinides HSE06 missed the measured gap by 0.3 eV on average."}, "notes": ["The least direct gap is taken within one spin.", "Spin–orbit coupling, which is left out, splits a partly filled f shell, and may change this gap markedly.", "Coordinates of k are in the reciprocal axes of the conventional cell.", "The remaining notes are on the crystal's structure and ground state.", "A partly filled 5f shell has several states in r²SCAN, and a calculation can end in one that is up to 0.1 eV per atom above the lowest, with another gap and another ranking of the magnetic orders.", "The ground state's moments on uranium are the spins alone, without the orbital moments that spin–orbit coupling brings. The real moments on uranium, and their order, may be quite different, or they may vanish.", "r²SCAN puts the filled 5f levels of uranium too high and the empty ones too low, so the real gap may be much wider than r²SCAN's.", "r²SCAN+rVV10 can choose the wrong magnetic order, or give one to a crystal that really has none."], "caution": "The crystal's structure or ground state is in some doubt; see the notes after the results.", "structure": {"cell": {"a": 8.686, "c": 21.983}, "sites": [["Tl", "9d", 0.5, 0, 0.5], ["Ac", "9e", 0.5, 0, 0], ["U", "3a", 0, 0, 0], ["S", "6c", 0, 0, 0.2616], ["S", "18h", 0.1537, 0.8463, 0.0669]], "relaxed_in": "r²SCAN+rVV10", "starting_structure": "a calculated one from the Alexandria database"}, "values": {"band_gap_eV": 2.32, "gap_type": "indirect", "valence_top_at": "zone-boundary point k = (0, 0, 1.5)", "conduction_bottom_at": "zone-boundary point k = (0.5, 0, 0.5)", "least_direct_gap_eV": 2.64, "least_direct_gap_at": "zone-boundary point k = (0.5, 0, 0.5)", "band_gap_with_spin_orbit_eV": null}, "ground_state": {"method": "r²SCAN+rVV10", "program": "dft", "energy_above_hull_meV_per_atom": 99, "band_gap_eV": 0.6, "band_gap_with_spin_orbit_eV": 0.54, "magnetic_order": "ferromagnetic"}, "notes_on_the_results": {"notes": ["Both edges belong to the majority spin.", "HSE06 with spin–orbit coupling isn't set up here for magnets. The change that the coupling makes in r²SCAN+rVV10 would leave a gap of 2.25 eV, but what it does to this partly filled shell there needn't hold in HSE06.", "The remaining notes are on the crystal's structure and ground state.", "A distortion to a lower symmetry strains the crystal by up to 0.2% and shifts atoms by up to 0.01 Å, which is averaged out in the structure that is given."]}, "run_times": {"this_property": ["HSE06 single point with band energies, with its SCF unconverged, 2 runs (15 atoms, 16 k-points, bands at 3 k-points, spin-polarised): 96 s to 2.6 min each on 32 vCPUs (Intel Xeon).", "PBEsol+U single point, 2 runs (15 atoms, 6 k-points, spin-polarised): 25 to 65 s each on 4 vCPUs (Intel Xeon).", "PBEsol+U search for the lowest filling of the orbitals (15 atoms, 6 k-points, spin-polarised, light settings): 4.8 min on 4 vCPUs (Intel Xeon).", "HSE06 single point with band energies (15 atoms, 16 k-points, bands at 3 k-points, spin-polarised): 27 min on 32 vCPUs (Intel Xeon).", "Together these used 17 vCPU-hours."]}}